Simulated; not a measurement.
{"formula": "Cr2B", "space_group": "I4/mcm", "property": "dilute substitutional solute", "of": {"solute": "Al"}, "method": {"name": "r²SCAN supercell, relaxed in a fixed cell and corrected for its strain", "program": "dft", "known_error": "In pure non-magnetic metals, plain r²SCAN missed 22 measured heats of solution by 0.13 eV on average and up to 0.5, 32 changes of volume by 0.6 Å³ and up to 3.8, with transition metals' the worst, and 18 bindings with a vacancy by 0.07 eV and up to 0.2, and all three heats at saturation were 0.3 to 0.7 eV too high; no compound was checked."}, "notes": ["One atom of Al took the place of one of Cr or B in a supercell of 96 atoms that repeats every 10.2 Å, and the atoms were relaxed in the fixed cell. Each of two unlike sites was calculated.", "The remaining notes are on the crystal's structure and ground state.", "A real form can lie above another if it is made at high pressure or temperature. DFT can also misrank two forms, as r²SCAN puts rutile above anatase, and hcp Co above bcc.", "r²SCAN puts the magnetic metals Cr, Fe and Co too low in energy beside many of their compounds, so one that has been made can seem unstable, most of all where that element is among its competing phases."], "structure": {"cell": {"a": 5.108, "c": 4.245}, "sites": [["Cr", "8h", 0.166, 0.666, 0], ["B", "4a", 0, 0, 0.25]], "relaxed_in": "r²SCAN", "starting_structure": "a measured one from the Crystallography Open Database"}, "values": {"replaces": "Cr", "heat_of_solution_from_its_element_eV": 0.03, "chemical_potential_of_the_replaced_atom_for_that_heat_from_its_element_eV": 0.0, "heat_of_solution_at_saturation_eV": 0.6, "change_of_volume_Å3_per_solute_atom": 2.8}, "ground_state": {"method": "r²SCAN", "program": "dft", "energy_above_hull_meV_per_atom": 66, "magnetic_order": "none"}, "notes_on_the_results": {"notes": ["Its heat of solution on Cr is 0.03 eV, counted from fcc Al (space group Fm-3m). By these energies the host lies above a mixture of other phases, and so can't grow in equilibrium. The conditions that those would set stand in for its growth, with a chemical potential, counted from the element at 0 K, of 0.00 eV for Cr. The heat would be 2.51 eV on B. At saturation the heat on Cr is 0.60 eV, with chemical potentials, counted from the elements at 0 K, of −0.57 eV for Al and 0.00 eV for Cr, in equilibrium with elemental Cr and solid Cr₄Al from Alexandria. That heat depends on how stable solid Cr₄Al really is, for which only a predicted structure was used. The higher the heat at saturation, the less dissolves. The host lies 66 meV per atom above its competing phases of other formulas, and is taken as level with them for the chemical potentials, which is a convention: setting them by the host and some of those phases could move a heat by many times that much.", "With the Al on Cr, relaxing moves the nearest atoms: 4 B by 0.07 Å outwards; 3 Cr by 0.06 Å outwards on average. The Al ends 0.04 Å off the site, and as nearest neighbours has 4 B at 2.27 Å and 11 Cr at 2.46 to 2.72 Å. By the cell's stress and the host's bulk modulus, each atom of Al would swell the crystal by 2.8 Å³, or 31% of a mean atom's volume. The Al itself has next to no moment. The cell has a net moment of 0.21 μB. The host's largest moments, up to 0.75 μB, are on 1 Cr at 2.4 Å from the solute's site. The heat is that of this magnetic state, though a real metal may screen such moments, and the functional may overstate them.", "On B the Al would change the volume by +9.4 Å³, and has 2 B at 2.17 Å and 8 Cr at 2.30 Å.", "No site between the atoms was calculated. Each cell was relaxed again after the Al had been pushed 0.3 Å off its place, so that no symmetry could hold it. That gained no more than 0.02 eV. A lower form may still have been missed. Zero-point motion and the entropy of vibrations are left out.", "The remaining notes are on the crystal's structure and ground state.", "Another structure of this formula, one from the Materials Project in space group Fddd, lies 7 meV per atom below the crystal."]}, "run_times": {"this_property": ["Choice of a supercell: 2 s on 16 vCPUs (Intel Xeon).", "r²SCAN single point (6 atoms, 3,200 k-points): 24 s on 16 vCPUs (AMD EPYC).", "r²SCAN single point, 6 runs: from 22 s (6 atoms, 3,200 k-points) to 24 min (96 atoms, 200 k-points, spin-polarised) on 16 vCPUs (AMD EPYC), summing to 31 min.", "r²SCAN relaxation in a fixed cell, 7 runs (96 atoms, 16 k-points): from 28 s (4 steps) to 12 min (spin-polarised, 5 steps) on 16 vCPUs (AMD EPYC), summing to 20 min.", "Together these used 14 vCPU-hours.", "Its runs, timed or not, include those on the perfect crystal, but not any shared ones behind its elements' energies and its competing phases."]}}